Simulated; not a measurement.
{"formula": "WMoTeSe3", "space_group": "P-6m2", "property": "lattice thermal conductivity", "of": {"temperature_K": 600}, "method": {"name": "the phonons' Boltzmann equation with three-phonon, four-phonon and isotope scattering, and wave-like tunnelling between branches, on forces from r²SCAN+rVV10", "program": "The DFT code, phono3py 4.13 and FourPhonon 1.3, with our own scripts for the force constants", "known_error": "In our test of r²SCAN+rVV10 near 300 K on 14 crystals of layers or chains, and none of molecules, it was typically a factor of 1.4 from the measured value, and mostly too high."}, "notes": ["W and Mo are ordered here on sites with like surroundings, over which a real sample may mix them at random. The conductivity is the ordered model's. Scattering by disorder is left out, so the disordered alloy's may be several times lower, above all where it mixes unlike masses.", "The conductivity is a mean over directions, for the perfect lattice as it is at 0 K, whether or not that survives to this temperature.", "The force constants were fitted to the forces in 90 randomly displaced supercells, with Born charges found by perturbation theory with r²SCAN.", "Across weak bonds the value is the least sure: in three layered crystals, other random supercells moved it by 11 to 24%, and the ratio of the best direction to the worst by up to 37%.", "The strongest bonds set the cubic forces' share, which says little of a loosely held atom.", "The carriers' medians are weighted by the heat that each mode carries, and that of the free path needn't be the product of the other two. These medians follow whichever modes still carry the heat, so more scattering can raise them.", "The carriers' speed along a direction is only its part that way, and the figures that name no direction are of the mean.", "Branches are counted from the lowest at each wavevector.", "The phonons' mesh has 675 wavevectors, and a listed mode's share of the heat is that of all its equivalent wavevectors together. The modes nearest Γ also stand for the longer waves that the mesh misses, so their shares, and those of the lowest frequencies, depend on the mesh.", "The grains' walls are taken to scatter every phonon. The values by axis within one grain include tunnelling.", "An element's sites are numbered in the order in which the structure lists them.", "Wavevectors q are in the reciprocal axes of the conventional cell.", "The values leave out spin–orbit coupling.", "The remaining notes are on the crystal's structure and ground state.", "Without spin–orbit coupling, a narrow gap in r²SCAN+rVV10 of a compound of Sb, Te, Hg or Tl can be too wide as well as too narrow."], "caution": "Some of these results are doubtful; see the notes after them.", "structure": {"cell": {"a": 3.356, "c": 26.845}, "sites": [["W", "2g", 0, 0, 0.2426], ["Mo", "1c", "1/3", "2/3", 0], ["Mo", "1d", "1/3", "2/3", 0.5], ["Te", "2g", 0, 0, 0.4304], ["Se", "2g", 0, 0, 0.0611], ["Se", "2h", "1/3", "2/3", 0.1813], ["Se", "2h", "1/3", "2/3", 0.304]], "relaxed_in": "r²SCAN+rVV10", "starting_structure": "a calculated one from the Alexandria database"}, "values": {"conductivity_W_per_m_K": 14, "conductivity_by_axis_W_per_m_K": {"a": 20, "b": 20, "c": 0.7}, "isotopically_pure_conductivity_W_per_m_K": 14, "conductivity_in_100_nm_grains_W_per_m_K": 8.3, "conductivity_by_axis_within_one_100_nm_grain_W_per_m_K": {"a": 12, "b": 12, "c": 0.33}, "frequency_below_which_heat_is_carried_in_100_nm_grains_cm-1": {"50%": 75, "90%": 120}, "percent_of_heat_by_the_lowest_three_branches_in_100_nm_grains": 24, "lattice_thermal_diffusivity_mm2_per_s": 7.4, "isochoric_heat_capacity_MJ_per_m3_K": 1.86, "heat_carriers": {"median_free_path_nm": 56, "median_speed_km_per_s": 2.5, "median_lifetime_ps": 21, "percent_of_heat_capacity_that_carries_half_the_heat": 3.5}, "heat_carriers_along_the_best_direction": {"median_speed_km_per_s": 2.1, "median_lifetime_ps": 21, "percent_of_heat_capacity_that_carries_half_the_heat": 2.4}, "heat_carriers_along_the_worst_direction": {"median_speed_km_per_s": 1.3, "median_lifetime_ps": 73, "percent_of_heat_capacity_that_carries_half_the_heat": 0.08}, "frequency_below_which_heat_is_carried_cm-1": {"50%": 67, "90%": 111}, "percent_of_heat_by_frequency_cm-1": {"0 to 40": 22, "40 to 60": 21, "60 to 80": 21, "80 to 100": 19, "100 to 120": 11, "120 to 140": 3, "over 140": 4}, "percent_of_heat_by_branch": {"1": 8, "2": 8, "3": 8, "4": 7, "5": 7, "6": 7, "7 to 36": 55}, "modes_that_carry_the_most_heat": [{"branch": 8, "at": "q = (1/15, 0, 0)", "equivalent_wavevectors": 6, "frequency_cm-1": 35, "speed_km_per_s": 4.4, "lifetime_ps": 68, "percent_of_heat": 3.1}, {"branch": 8, "at": "q = (1/15, 0, 1/3)", "equivalent_wavevectors": 12, "frequency_cm-1": 36, "speed_km_per_s": 3.5, "lifetime_ps": 58, "percent_of_heat": 2.9}, {"branch": 12, "at": "q = (1/15, 0, 1/3)", "equivalent_wavevectors": 12, "frequency_cm-1": 43, "speed_km_per_s": 4.0, "lifetime_ps": 38, "percent_of_heat": 1.7}, {"branch": 9, "at": "q = (1/15, 1/15, 1/3)", "equivalent_wavevectors": 12, "frequency_cm-1": 59, "speed_km_per_s": 3.8, "lifetime_ps": 32, "percent_of_heat": 1.5}, {"branch": 10, "at": "q = (2/15, 1/15, 1/3)", "equivalent_wavevectors": 24, "frequency_cm-1": 83, "speed_km_per_s": 3.0, "lifetime_ps": 27, "percent_of_heat": 1.5}, {"branch": 9, "at": "q = (2/15, 1/15, 1/3)", "equivalent_wavevectors": 24, "frequency_cm-1": 83, "speed_km_per_s": 3.1, "lifetime_ps": 26, "percent_of_heat": 1.4}, {"branch": 9, "at": "q = (2/15, 0, 1/3)", "equivalent_wavevectors": 12, "frequency_cm-1": 67, "speed_km_per_s": 3.7, "lifetime_ps": 35, "percent_of_heat": 1.4}, {"branch": 10, "at": "q = (2/15, 0, 1/3)", "equivalent_wavevectors": 12, "frequency_cm-1": 67, "speed_km_per_s": 3.7, "lifetime_ps": 37, "percent_of_heat": 1.3}], "heat_capacity_weighted_anharmonic_linewidth_percent_of_frequency": 0.68, "cubic_forces_at_classical_thermal_displacements_percent_of_harmonic": 18, "four_phonon_percent_of_heat_carrying_phonons_scattering": 4, "tunnelling_percent_of_conductivity": 0}, "ground_state": {"method": "r²SCAN+rVV10", "program": "dft", "energy_above_hull_meV_per_atom": 26, "magnetic_order": "none"}, "notes_on_the_results": {"notes": ["The conductivity would be 6% higher without four-phonon scattering, and 14% lower in the relaxation-time approximation.", "Our own correction for the longest sound waves, which phono3py's mesh samples poorly, gives 5% of the conductivity.", "By the fitted force constants, the lowest optical mode at Γ is 15 cm⁻¹, moving the atoms mostly perpendicular to c, with 54% of its kinetic energy on W and 46% on Se (23% on Se2 and 23% on Se3); and the lowest mode of the waves that double the cell, at A, is 8 cm⁻¹, moving the atoms mostly perpendicular to c, with 35% of its kinetic energy on Te, 28% on W, 24% on Se (12% on Se3 and 12% on Se2) and 13% on Mo (13% on Mo2). Under 40 cm⁻¹ the fit can be off by tens of cm⁻¹, and can hide a weak instability. A mode can be low because its atoms are heavy, so these shares needn't show which atom is held most loosely.", "In its harmonic spectrum, by frozen waves, a mode at Γ or on the zone's boundary is too soft, beside the calculation's noise, to be sure of its frequency or that it's real."]}, "run_times": {"this_property": ["Drawing of randomly displaced supercells: 1 s on 4 vCPUs (AMD EPYC).", "r²SCAN+rVV10 single point, 94 runs: from 10 s (36 atoms, 9 k-points) to 92 s (60 atoms, 10 k-points) on 16 vCPUs, summing to 47 min.", "r²SCAN DFPT permittivity and Born charges with their ground state (12 atoms, 242 k-points, further k-points of its own for the field's response): 70 s on 16 vCPUs (Intel Xeon).", "phono3py and FourPhonon, phonon Boltzmann transport with three-phonon scattering and randomly sampled four-phonon processes, after a fit of force constants to given forces (12 atoms, 675 three-phonon q-points): 3.6 min on 16 vCPUs (AMD EPYC).", "Together these used 14 vCPU-hours."]}}